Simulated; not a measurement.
{"formula": "LaBiO3", "space_group": "R3c", "property": "phonon spectrum", "method": {"name": "harmonic phonons by finite displacements in r²SCAN", "program": "The DFT code for the forces and phonopy 4.13 for the interpolation, with our own scripts for the force constants and sums", "known_error": "In our tests of r²SCAN on insulators without moments, the highest optical frequency at Γ, without any longitudinal shift, was typically 1.3% from the measured one (91 crystals) and the entropy at 298 K 1.2% (62), with nine in ten within about 6 and 4%, but one soft polar mode was 30% too low."}, "notes": ["The force constants are from frozen waves at 4 distinct wavevectors, on a superlattice that is at least 12 Å across.", "The LO–TO splitting is from Born charges and ε∞ found by perturbation theory with r²SCAN.", "The optical frequencies at Γ are without the shift of the longitudinal modes.", "The sums over the modes are given whether or not the crystal survives to each temperature, and leave out anharmonicity and thermal expansion.", "An instability between the calculated wavevectors could be missed, as could a weak one to a uniform strain.", "The Debye temperature is that of a Debye spectrum with the same mean frequency, and can lie far from the usual one, which rests on the sound waves.", "Wavevectors q are in the reciprocal axes of the conventional cell.", "The vibrations are calculated without spin–orbit coupling, which can shift them with such heavy atoms.", "The remaining notes are on the crystal's structure and ground state.", "With spin–orbit coupling a gap in r²SCAN is usually too narrow, so it needn't be nearer the real one than the gap without."], "caution": "Some of these results are doubtful; see the notes after them.", "values": {"has_imaginary_modes": false, "highest_frequency_cm-1": 548, "optical_frequencies_at_gamma_cm-1": [85, 85, 97, 125, 125, 148, 159, 159, 174, 213, 214, 214, 216, 257, 257, 268, 268, 287, 338, 338, 377, 377, 403, 403, 439, 487, 546], "highest_longitudinal_frequency_at_gamma_cm-1": 548, "frequencies_at_zone_boundary_cm-1": {"q = (1/2, 0, 1/2)": [37, 37, 61, 61, 79, 79, 117, 117, 147, 147, 164, 164, 186, 186, 216, 216, 264, 264, 290, 290, 353, 353, 370, 370, 386, 386, 483, 483, 533, 533], "q = (0, 1/2, 1)": [42, 53, 56, 60, 81, 93, 100, 109, 111, 155, 168, 172, 174, 201, 215, 218, 229, 247, 281, 306, 316, 361, 373, 375, 379, 392, 487, 495, 513, 529], "q = (0, 0, 3/2)": [45, 45, 53, 53, 53, 53, 145, 145, 145, 145, 160, 160, 219, 219, 227, 227, 227, 227, 340, 340, 340, 340, 374, 374, 374, 374, 471, 471, 527, 527]}, "dispersion_cm-1": {"(ζ, 0, 0)": {"ζ = 0": [0, 0, 0, 85, 88, 97, 125, 126, 148, 159, 161, 174, 213, 214, 216, 235, 257, 261, 268, 287, 337, 338, 354, 377, 396, 403, 439, 487, 546, 548], "ζ = 3/4*": [32, 40, 58, 68, 69, 74, 108, 136, 146, 152, 160, 170, 199, 202, 209, 229, 250, 251, 296, 307, 339, 349, 368, 373, 387, 389, 479, 481, 513, 537], "ζ = 3/2": [42, 53, 56, 60, 81, 93, 100, 109, 111, 155, 168, 172, 174, 201, 215, 218, 229, 247, 281, 306, 316, 361, 373, 375, 379, 392, 487, 495, 513, 529]}, "(ζ, ζ, 0)": {"ζ = 0": [0, 0, 0, 85, 88, 97, 125, 126, 148, 159, 161, 174, 213, 214, 216, 235, 257, 261, 268, 287, 337, 338, 354, 377, 396, 403, 439, 487, 546, 548], "ζ = 1/3*": [36, 47, 59, 61, 81, 82, 99, 111, 142, 148, 164, 168, 178, 206, 213, 230, 244, 267, 280, 306, 323, 338, 363, 376, 383, 390, 480, 502, 517, 536], "ζ = 1/2": [42, 53, 56, 60, 81, 93, 100, 109, 111, 155, 168, 172, 174, 201, 215, 218, 229, 247, 281, 306, 316, 361, 373, 375, 379, 392, 487, 495, 513, 529]}, "(0, 0, ζ)": {"ζ = 0": [0, 0, 0, 85, 85, 97, 125, 125, 148, 159, 159, 174, 214, 214, 216, 250, 257, 257, 268, 268, 338, 338, 377, 377, 403, 403, 425, 487, 506, 546], "ζ = 3/4*": [28, 28, 36, 76, 76, 78, 130, 130, 151, 156, 156, 167, 214, 214, 217, 236, 245, 245, 297, 297, 344, 344, 371, 371, 398, 398, 442, 484, 511, 542], "ζ = 3/2": [45, 45, 53, 53, 53, 53, 145, 145, 145, 145, 160, 160, 219, 219, 227, 227, 227, 227, 340, 340, 340, 340, 374, 374, 374, 374, 471, 471, 527, 527]}}, "density_of_states": {"bin_width_cm-1": 40, "percent_of_modes": [4, 12, 9, 9, 11, 10, 7, 6, 6, 13, 0, 2, 6, 5]}, "mean_frequency_cm-1": 245, "mean_frequency_by_element_cm-1": {"La": 133, "Bi": 103, "O": 330}, "debye_temperature_of_the_mean_frequency_K": 470, "widest_gap_cm-1": 21, "branch_groups": [{"branches": 26, "range_cm-1": [0, 404], "kinetic_energy_percent": {"O": 54, "La": 23, "Bi": 23}}, {"branches": 4, "range_cm-1": [425, 548], "kinetic_energy_percent": {"O": 97}}], "zero_point_energy_meV_per_atom": 45.6, "vibrational_free_energy_meV_per_atom": {"50 K": 45, "100 K": 41, "200 K": 25, "298 K": 0, "600 K": -117, "1000 K": -331}, "vibrational_entropy_J_per_K_mol_atoms": {"50 K": 3.9, "100 K": 9.9, "200 K": 20.6, "298 K": 28.7, "600 K": 44.8, "1000 K": 57.2}, "isochoric_heat_capacity_J_per_K_mol_atoms": {"50 K": 5.8, "100 K": 11.8, "200 K": 18.8, "298 K": 21.6, "600 K": 24.0, "1000 K": 24.6}, "isochoric_specific_heat_at_298_K_J_per_g_K": 0.273, "mean_on_site_force_constant_N_per_m": {"La": 186, "Bi": 207, "O": 116}, "rms_displacement_along_one_axis_at_298_K_Å": null, "rms_displacement_along_one_axis_at_0_K_Å": null, "rms_displacement_by_axis_at_298_K_Å": null}, "structure": {"cell": {"a": 6.343, "c": 14.748}, "sites": [["La", "6a", 0, 0, 0], ["Bi", "6a", 0, 0, 0.2247], ["O", "18b", 0.0137, 0.27, 0.1279]], "relaxed_in": "r²SCAN", "starting_structure": "a calculated one from the Materials Project"}, "ground_state": {"method": "r²SCAN", "program": "dft", "energy_above_hull_meV_per_atom": 83, "magnetic_order": "none"}, "notes_on_the_results": {"notes": ["No mode is imaginary at the wavevectors that were calculated. Between them the interpolation dips to 5i cm⁻¹ in a few modes, which is probably its own error. Calculated directly at q = (1/8, 1/8, 0), where it gave 5i, the lowest mode is 21 cm⁻¹.", "The zone's boundary is listed only where a wave doubles the cell. The softest mode there has 56% of its kinetic energy on Bi, 29% on La and 15% on O. O moves furthest.", "The displacements are unsettled and may be far off, and the sums at 50 to 200 K are less sure than the rest, since they rest on the longest waves, which the interpolation makes too soft.", "The dispersion's lines are in the reciprocal axes of the conventional cell, and run from Γ up to the wave that doubles the primitive cell. A point with * is interpolated, which is least sure for the lowest branches, and can make a real mode imaginary. At ζ = 0 the longitudinal modes have their shift for that direction. Here the interpolation may well make the lowest modes too soft.", "The remaining notes are on the crystal's structure and ground state.", "Without spin–orbit coupling, a wide gap in r²SCAN of an oxide of Bi is typically within about 10% of the measured edge of absorption."]}, "run_times": {"this_property": ["r²SCAN single point, 47 runs: from 10 s (10 atoms, 4×4×4 k-mesh) to 37 s (20 atoms, 32 k-points) on 4 vCPUs (AMD EPYC), summing to 22 min.", "r²SCAN single point, 15 runs (80 atoms, 12 k-points): 68 s to 1.7 min each on 16 vCPUs (AMD EPYC), summing to 21 min.", "r²SCAN DFPT permittivity and Born charges with their ground state (10 atoms, 4×4×4 k-mesh, further k-points of its own for the field's response): 18 s on 4 vCPUs (Intel Xeon 6975P-C).", "phonopy, phonon spectrum and thermal properties from given force constants (10 atoms): 3 s on 4 vCPUs (AMD EPYC).", "phonopy, phonon density of states from given force constants (10 atoms): 2 s on 4 vCPUs (AMD EPYC).", "phonopy, phonon dispersion from given force constants (10 atoms): 2 s on 4 vCPUs (AMD EPYC).", "Together these used 7.0 vCPU-hours."]}}